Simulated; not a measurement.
{"material": "monolayer WSi₂N₄ on Cu(100)", "family": "contacts to monolayer semiconductors", "design": {"channel": "WSi2N4", "contact": "Cu", "face": "(100)"}, "system": "monolayer WSi₂N₄ on Cu(100)", "channel": "WSi₂N₄", "contact": "Cu", "contact_structure": "fcc", "contact_face": "(100)", "method": "One unstrained sheet on a slab of the contact, relaxed in r²SCAN+rVV10 by our DFT code, with 0.1 eV of Gaussian smearing, from a structure that the learned potential PET-MAD had chosen and relaxed. The free sheet's HSE06 band edges, with spin–orbit shifts from r²SCAN in VASP, are placed by the electrostatic potential at the sheet's innermost atoms. The values are the cells' weighted mean.", "check_against_measurements": {"summary": "Against published spectra of 18 monolayers on clean conductors (such as those of Bruix et al.), hole barriers were 0.20 eV off (root mean square, and 0.64 at worst), and the change from one channel to another 0.13 eV off, while three monolayer transistors' electron barriers (Xing et al. and Liu et al.) were 0.16 to 0.63 eV under the calculated ones. The change from one contact to another is much less sure: in those spectra it was 0.23 eV off, no better than predicting no change (0.20), and in devices, mostly of thicker flakes that were calculated as one sheet, it was 0.34 eV off against 0.42, a gain that rests on one laboratory's series, with only 5 of 14 large calculated changes measured at half their size or more. One more measured contact gave no result, as its relaxation didn't settle. A later comparison, with one spectrum each of MoSSe, WSSe, PtTe₂, phosphorene, arsenene and PbI₂ (such as that of Sakano et al.), was worse: their hole barriers were 0.38 eV off (0.73 for phosphorene), and a change of channel 0.41 eV, against 0.73 for predicting none. Beyond those, only the dichalcogenides of Mo and W, PtSe₂, InSe and GaSe were compared. The other properties, the metallic compounds and most of the other contacts weren't.", "properties": {"electron barrier": {"bar": "missed, with an error of 0.23 eV in a change of contact in spectra, against 0.20 for predicting no change, though it met the bar in devices and, over all the spectra, for a change of channel", "least_change_taken_as_resolved": "0.45 eV"}, "hole barrier": {"bar": "missed, with an error of 0.23 eV in a change of contact in spectra, against 0.20 for predicting no change, though it met the bar in devices and, over all the spectra, for a change of channel", "least_change_taken_as_resolved": "0.45 eV"}}, "failed": {"a barrier's change between two contacts, against spectra": "an error in a change of 0.23 eV, against a bar of 0.40 and 0.20 for predicting no change, though it beat that against devices"}}, "limits": "This is an ideal, clean and static contact to an undoped sheet, unlike a metal that is evaporated straight onto one. The free sheet's edges are moved rigidly, which leaves out the contact's screening of the gap and the mixing of their states. Barriers read from transistors can be far lower. Only pure Fe, Co and Ni have spin, and no charge density wave is looked for. The sheet can shift one thin slab's work function by up to about 0.3 eV.", "definitions": "The electron barrier is the sheet's conduction edge less the Fermi level, and the hole barrier the Fermi level less its valence edge. The spacing is between the two facing planes of atoms. The work of separation parts the two without letting either relax.", "free_sheet": {"structure": "MoSi₂N₄ type (α₁)", "lattice_A": [2.892, 2.892], "ionisation_energy_eV": 5.548, "electron_affinity_eV": 2.854}, "values": {"electron_barrier_eV": 0.691, "hole_barrier_eV": 2.003, "work_function_of_slab_underside_eV": 4.598, "vacuum_level_change_on_adding_sheet_eV": -1.05, "rigid_work_of_separation_J_per_m2": 0.495, "spacing_between_outer_planes_A": 2.885}, "cells": [{"contact_thickness": "5 planes", "contact_strains": [0.0049, -0.0054], "area_A2": 50.7, "weight": 0.5, "values": {"electron_barrier_eV": 0.638, "hole_barrier_eV": 2.056, "work_function_of_slab_underside_eV": 4.544, "vacuum_level_change_on_adding_sheet_eV": -1.044, "rigid_work_of_separation_J_per_m2": 0.497, "spacing_between_outer_planes_A": 2.876}, "largest_force_eV_per_A": 0.013, "structure_from_learned_potential": {"cell_A": [[0.0, 5.009, 0.0], [-10.121, -2.504, 0.0], [0.0, 0.0, 30.473]], "symbols": ["W", "N", "Si", "N", "N", "Si", "N", "W", "N", "Si", "N", "N", "Si", "N", "W", "N", "Si", "N", "N", "Si", "N", "W", "N", "Si", "N", "N", "Si", "N", "W", "N", "Si", "N", "N", "Si", "N", "W", "N", "Si", "N", "N", "Si", "N", "W", "N", "Si", "N", "N", "Si", "N", "Cu", "Cu", "Cu", "Cu", "Cu", "Cu", "Cu", "Cu", "Cu", "Cu", "Cu", "Cu", "Cu", "Cu", "Cu", "Cu", "Cu", "Cu", "Cu", "Cu", "Cu", "Cu", "Cu", "Cu", "Cu", "Cu", "Cu", "Cu", "Cu", "Cu", "Cu", "Cu", "Cu", "Cu", "Cu", "Cu", "Cu", "Cu", "Cu", "Cu"], "positions_A": [[-8.844, -0.819, 19.971], [-8.845, 0.851, 21.238], [-8.846, 0.85, 22.967], [-7.399, 0.016, 23.473], [-8.844, 0.848, 18.693], [-8.842, 0.852, 16.997], [-7.399, 0.015, 16.443], [-5.952, -0.819, 19.971], [-5.954, 0.851, 21.238], [-5.954, 0.85, 22.967], [-4.508, 0.016, 23.473], [-5.956, 0.85, 18.692], [-5.953, 0.852, 16.995], [-4.513, 0.015, 16.45], [-7.398, 1.686, 19.971], [-7.399, 3.355, 21.238], [-7.4, 3.354, 22.967], [-5.953, 2.52, 23.473], [-7.395, 3.357, 18.691], [-7.394, 3.353, 16.991], [-5.941, 2.519, 16.46], [-3.06, -0.818, 19.971], [-3.062, 0.851, 21.238], [-3.062, 0.85, 22.968], [-1.616, 0.016, 23.473], [-3.065, 0.852, 18.692], [-3.062, 0.85, 16.994], [-1.621, 0.015, 16.46], [-4.507, 1.686, 19.971], [-4.507, 3.356, 21.238], [-4.508, 3.354, 22.968], [-3.062, 2.52, 23.473], [-4.501, 3.356, 18.692], [-4.5, 3.354, 16.994], [-3.049, 2.519, 16.45], [-0.168, -0.818, 19.971], [-0.17, 0.851, 21.238], [-0.17, 0.85, 22.967], [1.276, 0.016, 23.473], [-0.171, 0.853, 18.691], [-0.167, 0.848, 16.991], [1.28, 0.014, 16.466], [-1.615, 1.686, 19.971], [-1.615, 3.355, 21.238], [-1.616, 3.354, 22.967], [-0.17, 2.52, 23.473], [-1.611, 3.354, 18.692], [-1.609, 3.356, 16.995], [-0.163, 2.52, 16.443], [0.037, 0.003, 14.034], [-2.43, -0.002, 14.093], [-4.944, -0.002, 14.145], [-7.537, 0.002, 14.164], [-0.045, 2.506, 14.163], [-2.642, 2.503, 14.144], [-5.16, 2.503, 14.094], [-7.629, 2.507, 14.036], [-8.856, 1.252, 12.35], [-1.265, 3.757, 12.35], [-3.796, 3.757, 12.35], [-6.326, -1.252, 12.35], [-8.856, -1.252, 12.35], [-1.265, 1.252, 12.35], [-3.796, 1.252, 12.35], [-6.326, 1.252, 12.35], [-7.591, 0.0, 10.544], [-10.122, 0.0, 10.544], [-2.53, 2.504, 10.544], [-5.061, 2.504, 10.544], [-7.591, 2.504, 10.544], [-10.122, 2.504, 10.544], [-2.53, 0.0, 10.544], [-5.061, 0.0, 10.544], [-6.326, -1.252, 8.737], [-8.856, -1.252, 8.737], [-1.265, 1.252, 8.737], [-3.796, 1.252, 8.737], [-6.326, 1.252, 8.737], [-8.856, 1.252, 8.737], [-1.265, 3.757, 8.737], [-3.796, 3.757, 8.737], [-5.061, 2.504, 7.0], [-7.591, 2.504, 7.0], [0.0, 0.0, 7.0], [-2.53, 0.0, 7.0], [-5.061, 0.0, 7.0], [-7.591, 0.0, 7.0], [0.0, 2.504, 7.0], [-2.53, 2.504, 7.0]]}, "structure_after_dft": {"cell_A": [[0.0, 5.009, 0.0], [-10.121, -2.504, 0.0], [0.0, 0.0, 30.473]], "symbols": ["W", "N", "Si", "N", "N", "Si", "N", "W", "N", "Si", "N", "N", "Si", "N", "W", "N", "Si", "N", "N", "Si", "N", "W", "N", "Si", "N", "N", "Si", "N", "W", "N", "Si", "N", "N", "Si", "N", "W", "N", "Si", "N", "N", "Si", "N", "W", "N", "Si", "N", "N", "Si", "N", "Cu", "Cu", "Cu", "Cu", "Cu", "Cu", "Cu", "Cu", "Cu", "Cu", "Cu", "Cu", "Cu", "Cu", "Cu", "Cu", "Cu", "Cu", "Cu", "Cu", "Cu", "Cu", "Cu", "Cu", "Cu", "Cu", "Cu", "Cu", "Cu", "Cu", "Cu", "Cu", "Cu", "Cu", "Cu", "Cu", "Cu", "Cu", "Cu", "Cu"], "positions_A": [[-8.857, -0.804, 20.149], [-8.857, 0.865, 21.399], [-8.857, 0.865, 23.133], [-7.411, 0.03, 23.627], [-8.857, 0.864, 18.897], [-8.857, 0.867, 17.164], [-7.413, 0.032, 16.672], [-5.965, -0.804, 20.149], [-5.965, 0.866, 21.399], [-5.965, 0.865, 23.133], [-4.519, 0.03, 23.627], [-5.967, 0.864, 18.897], [-5.966, 0.867, 17.164], [-4.522, 0.032, 16.676], [-7.411, 1.7, 20.148], [-7.411, 3.37, 21.399], [-7.411, 3.37, 23.133], [-5.965, 2.535, 23.627], [-7.411, 3.371, 18.898], [-7.411, 3.371, 17.164], [-5.963, 2.536, 16.682], [-3.073, -0.804, 20.149], [-3.073, 0.865, 21.399], [-3.073, 0.865, 23.133], [-1.627, 0.03, 23.627], [-3.075, 0.866, 18.898], [-3.075, 0.867, 17.164], [-1.63, 0.032, 16.682], [-4.52, 1.7, 20.149], [-4.519, 3.37, 21.399], [-4.519, 3.37, 23.133], [-3.073, 2.535, 23.627], [-4.518, 3.37, 18.898], [-4.518, 3.371, 17.164], [-3.07, 2.537, 16.677], [-0.181, -0.804, 20.148], [-0.181, 0.865, 21.399], [-0.181, 0.865, 23.133], [1.265, 0.03, 23.627], [-0.182, 0.867, 18.898], [-0.182, 0.867, 17.164], [1.264, 0.032, 16.685], [-1.628, 1.7, 20.149], [-1.627, 3.37, 21.399], [-1.627, 3.37, 23.133], [-0.181, 2.535, 23.627], [-1.626, 3.369, 18.897], [-1.626, 3.372, 17.164], [-0.18, 2.537, 16.672], [0.011, -0.001, 13.782], [-2.504, -0.001, 13.794], [-5.032, -0.0, 13.812], [-7.579, -0.001, 13.823], [-0.012, 2.504, 13.823], [-2.558, 2.503, 13.81], [-5.086, 2.503, 13.793], [-7.601, 2.503, 13.781], [-8.856, 1.252, 12.073], [-1.265, 3.757, 12.073], [-3.796, 3.757, 12.073], [-6.326, -1.252, 12.073], [-8.856, -1.252, 12.073], [-1.265, 1.252, 12.073], [-3.796, 1.252, 12.073], [-6.326, 1.252, 12.073], [-7.591, 0.0, 10.281], [-10.122, 0.0, 10.281], [-2.53, 2.504, 10.281], [-5.061, 2.504, 10.281], [-7.591, 2.504, 10.281], [-10.122, 2.504, 10.281], [-2.53, 0.0, 10.281], [-5.061, 0.0, 10.281], [-6.326, -1.252, 8.491], [-8.856, -1.252, 8.491], [-1.265, 1.252, 8.491], [-3.796, 1.252, 8.491], [-6.326, 1.252, 8.491], [-8.856, 1.252, 8.491], [-1.265, 3.757, 8.491], [-3.796, 3.757, 8.491], [-5.061, 2.504, 6.762], [-7.591, 2.504, 6.762], [0.0, 0.0, 6.762], [-2.53, 0.0, 6.762], [-5.061, 0.0, 6.762], [-7.591, 0.0, 6.762], [0.0, 2.504, 6.762], [-2.53, 2.504, 6.762]]}}, {"contact_thickness": "6 planes", "contact_strains": [0.0049, -0.0054], "area_A2": 50.7, "weight": 0.5, "values": {"electron_barrier_eV": 0.744, "hole_barrier_eV": 1.95, "work_function_of_slab_underside_eV": 4.652, "vacuum_level_change_on_adding_sheet_eV": -1.056, "rigid_work_of_separation_J_per_m2": 0.494, "spacing_between_outer_planes_A": 2.894}, "largest_force_eV_per_A": 0.024, "structure_from_learned_potential": {"cell_A": [[0.0, 5.009, 0.0], [-10.121, -2.504, 0.0], [0.0, 0.0, 32.271]], "symbols": ["W", "N", "Si", "N", "N", "Si", "N", "W", "N", "Si", "N", "N", "Si", "N", "W", "N", "Si", "N", "N", "Si", "N", "W", "N", "Si", "N", "N", "Si", "N", "W", "N", "Si", "N", "N", "Si", "N", "W", "N", "Si", "N", "N", "Si", "N", "W", "N", "Si", "N", "N", "Si", "N", "Cu", "Cu", "Cu", "Cu", "Cu", "Cu", "Cu", "Cu", "Cu", "Cu", "Cu", "Cu", "Cu", "Cu", "Cu", "Cu", "Cu", "Cu", "Cu", "Cu", "Cu", "Cu", "Cu", "Cu", "Cu", "Cu", "Cu", "Cu", "Cu", "Cu", "Cu", "Cu", "Cu", "Cu", "Cu", "Cu", "Cu", "Cu", "Cu", "Cu", "Cu", "Cu", "Cu", "Cu", "Cu", "Cu", "Cu", "Cu"], "positions_A": [[-8.844, -0.818, 21.769], [-8.845, 0.852, 23.036], [-8.845, 0.85, 24.765], [-7.399, 0.016, 25.271], [-8.844, 0.85, 20.491], [-8.841, 0.853, 18.794], [-7.399, 0.016, 18.242], [-5.951, -0.817, 21.769], [-5.953, 0.852, 23.036], [-5.953, 0.85, 24.765], [-4.507, 0.016, 25.271], [-5.955, 0.851, 20.49], [-5.952, 0.852, 18.793], [-4.512, 0.015, 18.25], [-7.398, 1.687, 21.769], [-7.398, 3.356, 23.036], [-7.399, 3.355, 24.765], [-5.953, 2.521, 25.271], [-7.395, 3.358, 20.489], [-7.394, 3.353, 18.789], [-5.941, 2.52, 18.258], [-3.059, -0.817, 21.769], [-3.061, 0.852, 23.036], [-3.062, 0.85, 24.766], [-1.615, 0.016, 25.271], [-3.064, 0.853, 20.49], [-3.061, 0.851, 18.792], [-1.62, 0.015, 18.258], [-4.506, 1.687, 21.769], [-4.506, 3.357, 23.036], [-4.507, 3.355, 24.766], [-3.061, 2.521, 25.271], [-4.501, 3.357, 20.49], [-4.5, 3.355, 18.792], [-3.049, 2.52, 18.249], [-0.168, -0.817, 21.769], [-0.169, 0.852, 23.036], [-0.17, 0.85, 24.765], [1.277, 0.016, 25.271], [-0.17, 0.854, 20.489], [-0.167, 0.849, 18.789], [1.281, 0.015, 18.264], [-1.615, 1.687, 21.769], [-1.615, 3.356, 23.036], [-1.616, 3.355, 24.765], [-0.169, 2.52, 25.271], [-1.611, 3.356, 20.49], [-1.609, 3.357, 18.793], [-0.162, 2.52, 18.242], [0.037, 0.003, 15.831], [-2.43, -0.001, 15.889], [-4.945, -0.001, 15.938], [-7.538, 0.002, 15.957], [-0.045, 2.507, 15.957], [-2.642, 2.504, 15.938], [-5.161, 2.503, 15.891], [-7.63, 2.507, 15.833], [-8.856, 1.252, 14.144], [-1.265, 3.757, 14.144], [-3.796, 3.757, 14.144], [-6.326, -1.252, 14.144], [-8.856, -1.252, 14.144], [-1.265, 1.252, 14.144], [-3.796, 1.252, 14.144], [-6.326, 1.252, 14.144], [-7.591, 0.0, 12.34], [-10.122, 0.0, 12.34], [-2.53, 2.504, 12.34], [-5.061, 2.504, 12.34], [-7.591, 2.504, 12.34], [-10.122, 2.504, 12.34], [-2.53, 0.0, 12.34], [-5.061, 0.0, 12.34], [-6.326, -1.252, 10.545], [-8.856, -1.252, 10.545], [-1.265, 1.252, 10.545], [-3.796, 1.252, 10.545], [-6.326, 1.252, 10.545], [-8.856, 1.252, 10.545], [-1.265, 3.757, 10.545], [-3.796, 3.757, 10.545], [-5.061, 2.504, 8.74], [-7.591, 2.504, 8.74], [0.0, 0.0, 8.74], [-2.53, 0.0, 8.74], [-5.061, 0.0, 8.74], [-7.591, 0.0, 8.74], [0.0, 2.504, 8.74], [-2.53, 2.504, 8.74], [-3.796, 1.252, 7.0], [-6.326, 1.252, 7.0], [-8.856, 1.252, 7.0], [-1.265, 3.757, 7.0], [-3.796, 3.757, 7.0], [-6.326, -1.252, 7.0], [-8.856, -1.252, 7.0], [-1.265, 1.252, 7.0]]}, "structure_after_dft": {"cell_A": [[0.0, 5.009, 0.0], [-10.121, -2.504, 0.0], [0.0, 0.0, 32.271]], "symbols": ["W", "N", "Si", "N", "N", "Si", "N", "W", "N", "Si", "N", "N", "Si", "N", "W", "N", "Si", "N", "N", "Si", "N", "W", "N", "Si", "N", "N", "Si", "N", "W", "N", "Si", "N", "N", "Si", "N", "W", "N", "Si", "N", "N", "Si", "N", "W", "N", "Si", "N", "N", "Si", "N", "Cu", "Cu", "Cu", "Cu", "Cu", "Cu", "Cu", "Cu", "Cu", "Cu", "Cu", "Cu", "Cu", "Cu", "Cu", "Cu", "Cu", "Cu", "Cu", "Cu", "Cu", "Cu", "Cu", "Cu", "Cu", "Cu", "Cu", "Cu", "Cu", "Cu", "Cu", "Cu", "Cu", "Cu", "Cu", "Cu", "Cu", "Cu", "Cu", "Cu", "Cu", "Cu", "Cu", "Cu", "Cu", "Cu", "Cu", "Cu"], "positions_A": [[-8.856, -0.802, 21.978], [-8.856, 0.868, 23.228], [-8.856, 0.868, 24.963], [-7.41, 0.033, 25.457], [-8.857, 0.867, 20.725], [-8.856, 0.87, 18.991], [-7.412, 0.035, 18.5], [-5.964, -0.802, 21.977], [-5.965, 0.868, 23.228], [-5.965, 0.868, 24.963], [-4.519, 0.033, 25.457], [-5.966, 0.867, 20.725], [-5.966, 0.87, 18.991], [-4.522, 0.034, 18.504], [-7.411, 1.703, 21.977], [-7.41, 3.372, 23.229], [-7.41, 3.372, 24.963], [-5.965, 2.537, 25.457], [-7.41, 3.374, 20.726], [-7.41, 3.374, 18.992], [-5.962, 2.539, 18.509], [-3.072, -0.801, 21.977], [-3.073, 0.868, 23.228], [-3.073, 0.868, 24.963], [-1.627, 0.033, 25.457], [-3.074, 0.868, 20.726], [-3.074, 0.869, 18.992], [-1.629, 0.034, 18.509], [-4.519, 1.703, 21.977], [-4.518, 3.372, 23.228], [-4.519, 3.372, 24.963], [-3.073, 2.537, 25.457], [-4.517, 3.373, 20.726], [-4.517, 3.374, 18.992], [-3.07, 2.539, 18.504], [-0.181, -0.801, 21.977], [-0.181, 0.868, 23.229], [-0.181, 0.868, 24.964], [1.265, 0.033, 25.457], [-0.182, 0.87, 20.726], [-0.182, 0.869, 18.992], [1.265, 0.034, 18.512], [-1.627, 1.703, 21.977], [-1.626, 3.373, 23.228], [-1.627, 3.372, 24.963], [-0.181, 2.537, 25.457], [-1.626, 3.372, 20.725], [-1.626, 3.374, 18.992], [-0.18, 2.539, 18.5], [0.011, -0.001, 15.592], [-2.504, -0.0, 15.604], [-5.032, -0.0, 15.621], [-7.579, -0.0, 15.631], [-0.012, 2.504, 15.631], [-2.557, 2.504, 15.62], [-5.086, 2.504, 15.603], [-7.601, 2.504, 15.592], [-8.856, 1.252, 13.879], [-1.265, 3.757, 13.879], [-3.796, 3.757, 13.879], [-6.326, -1.252, 13.879], [-8.856, -1.252, 13.879], [-1.265, 1.252, 13.879], [-3.796, 1.252, 13.879], [-6.326, 1.252, 13.879], [-7.591, 0.0, 12.09], [-10.122, 0.0, 12.09], [-2.53, 2.504, 12.09], [-5.061, 2.504, 12.09], [-7.591, 2.504, 12.09], [-10.122, 2.504, 12.09], [-2.53, 0.0, 12.09], [-5.061, 0.0, 12.09], [-6.326, -1.252, 10.305], [-8.856, -1.252, 10.305], [-1.265, 1.252, 10.305], [-3.796, 1.252, 10.305], [-6.326, 1.252, 10.305], [-8.856, 1.252, 10.305], [-1.265, 3.757, 10.305], [-3.796, 3.757, 10.305], [-5.061, 2.504, 8.518], [-7.591, 2.504, 8.518], [0.0, 0.0, 8.518], [-2.53, 0.0, 8.518], [-5.061, 0.0, 8.518], [-7.591, 0.0, 8.518], [0.0, 2.504, 8.518], [-2.53, 2.504, 8.518], [-3.796, 1.252, 6.784], [-6.326, 1.252, 6.784], [-8.856, 1.252, 6.784], [-1.265, 3.757, 6.784], [-3.796, 3.757, 6.784], [-6.326, -1.252, 6.784], [-8.856, -1.252, 6.784], [-1.265, 1.252, 6.784]]}}], "run_times": ["starting structure from the learned potential PET-MAD, 2 runs (89 to 97 atoms): 107 to 118 s each on 16 vCPUs (AMD EPYC).", "r²SCAN+rVV10 relaxation in our DFT code (89 atoms): 2,274 s on 16 vCPUs (Intel Xeon).", "r²SCAN+rVV10 single point in our DFT code, 2 runs (89 to 97 atoms): 172 to 187 s each on 60 vCPUs (AMD EPYC).", "r²SCAN+rVV10 single points on the whole and its two parts in our DFT code (89 atoms): 287 s on 16 vCPUs (Intel Xeon).", "r²SCAN+rVV10 relaxation in our DFT code (97 atoms): 331 s on 60 vCPUs (AMD EPYC).", "r²SCAN+rVV10 single points on the whole and its two parts in our DFT code (97 atoms): 100 s on 60 vCPUs (AMD EPYC)."]}